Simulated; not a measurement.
{"series": "Ions by the loss of H from SbHMeₙ, in the gas", "what_changes": "the number of Me ligands, n", "about": "These values are gathered from the members' own records, and the series may have further members that aren't given here. A pair of members is compared in the methods that have both. The methods disagree on it if two put it in opposite orders, each by more than any stated margin, and it's otherwise too close to tell if one is within that margin. Signs are counted likewise. A percentage is null where the mean size is within the margin. Agreement between methods doesn't show that they're right.", "quantities": [{"quantity": "the threshold at 0 K of dissociative attachment, with the electron on what is lost, in eV", "methods_and_checks": ["A threshold is the least energy that an electron has to bring for the parts at rest, with no barrier or resonance calculated, and a negative one means that the step gives out energy. Single points in PySCF, in a triple-zeta basis with diffuse functions (quadruple zeta for CCSD(T)), on ωB97X-D3(BJ) structures, with a shared spin–orbit shift and, unless the value is vertical, zero-point energy. A member may never have been made. Each ion has the lowest form that any start reached. Other isomers weren't searched for, and may lie lower. Thresholds of attachment aren't checked against measurements."], "members": [{"member": "e⁻ + SbH → Sb + H⁻", "ωB97M-V": 1.76, "PBE0-D3(BJ)": 1.88, "r²SCAN-D4": 1.85, "B2GP-PLYP-D3(BJ)": 1.9, "CCSD(T)": 1.69}, {"member": "e⁻ + SbHMe → SbMe + H⁻", "ωB97M-V": 1.87, "PBE0-D3(BJ)": 1.97, "r²SCAN-D4": 1.91, "B2GP-PLYP-D3(BJ)": 2.03, "CCSD(T)": 1.86}, {"member": "e⁻ + SbHMe2 → SbMe2 + H⁻", "ωB97M-V": 2.03, "PBE0-D3(BJ)": 2.13, "r²SCAN-D4": 2.05, "B2GP-PLYP-D3(BJ)": 2.21, "CCSD(T)": 2.08}], "agreement": {"margin": 0.05, "all methods": {"on_each_member's_sign": {"agree": 3, "disagree": 0}, "on_each_pair's_order": {"agree": 3, "disagree": 0}}, "PBE0-D3(BJ) against ωB97M-V": {"on_each_member's_sign": {"agree": 3, "disagree": 0}, "on_each_pair's_order": {"agree": 3, "disagree": 0}, "mean_difference": 0.107, "mean_absolute_difference_as_percent_of_the_mean_size": 5.7, "mean_absolute_difference_in_changes_between_members_as_percent_of_their_mean_size": 7.4}, "r²SCAN-D4 against ωB97M-V": {"on_each_member's_sign": {"agree": 3, "disagree": 0}, "on_each_pair's_order": {"agree": 3, "disagree": 0}, "mean_difference": 0.05, "mean_absolute_difference_as_percent_of_the_mean_size": 2.7, "mean_absolute_difference_in_changes_between_members_as_percent_of_their_mean_size": 25.9}, "B2GP-PLYP-D3(BJ) against ωB97M-V": {"on_each_member's_sign": {"agree": 3, "disagree": 0}, "on_each_pair's_order": {"agree": 3, "disagree": 0}, "mean_difference": 0.16, "mean_absolute_difference_as_percent_of_the_mean_size": 8.5, "mean_absolute_difference_in_changes_between_members_as_percent_of_their_mean_size": 14.8}, "CCSD(T) against ωB97M-V": {"on_each_member's_sign": {"agree": 3, "disagree": 0}, "on_each_pair's_order": {"agree": 3, "disagree": 0}, "mean_difference": -0.01, "mean_absolute_difference_as_percent_of_the_mean_size": 2.3, "mean_absolute_difference_in_changes_between_members_as_percent_of_their_mean_size": 44.4}}}, {"quantity": "the threshold at 0 K of dissociative ionisation, in eV", "methods_and_checks": ["A threshold is the least energy that an electron has to bring for the parts at rest, with no barrier or resonance calculated, and a negative one means that the step gives out energy. Single points in PySCF, in a triple-zeta basis with diffuse functions (quadruple zeta for CCSD(T)), on ωB97X-D3(BJ) structures, with a shared spin–orbit shift and, unless the value is vertical, zero-point energy. A member may never have been made. Each ion has the lowest form that any start reached. Other isomers weren't searched for, and may lie lower. The check that follows covers only the members that are marked as within it. On 16 measured thresholds of dissociative ionisation (of halomethanes, three hydrides and three carbonyls), ωB97M-V is off by a mean of 0.25 eV (2.1%), which passes the limit of 3% that was set beforehand, as do its trends."], "members": [{"member": "e⁻ + SbH → Sb⁺ + H + 2 e⁻", "note": "One determinant may give only part of the spin–orbit lowering of the free Sb⁺, so thresholds that produce it may be too high.", "ωB97M-V": 11.1, "PBE0-D3(BJ)": 11.2, "r²SCAN-D4": 11.4, "B2GP-PLYP-D3(BJ)": 11.02, "CCSD(T)": 11.12}, {"member": "e⁻ + SbHMe → SbMe⁺ + H + 2 e⁻", "ωB97M-V": 10.51, "PBE0-D3(BJ)": 10.53, "r²SCAN-D4": 10.67, "B2GP-PLYP-D3(BJ)": 10.44, "CCSD(T)": 10.54}, {"member": "e⁻ + SbHMe2 → SbMe2⁺ + H + 2 e⁻", "ωB97M-V": 10.26, "PBE0-D3(BJ)": 10.23, "r²SCAN-D4": 10.34, "B2GP-PLYP-D3(BJ)": 10.2, "CCSD(T)": 10.29}], "agreement": {"margin": 0.05, "all methods": {"on_each_member's_sign": {"agree": 3, "disagree": 0}, "on_each_pair's_order": {"agree": 3, "disagree": 0}}, "PBE0-D3(BJ) against ωB97M-V": {"on_each_member's_sign": {"agree": 3, "disagree": 0}, "on_each_pair's_order": {"agree": 3, "disagree": 0}, "mean_difference": 0.03, "mean_absolute_difference_as_percent_of_the_mean_size": 0.5, "mean_absolute_difference_in_changes_between_members_as_percent_of_their_mean_size": 15.5}, "r²SCAN-D4 against ωB97M-V": {"on_each_member's_sign": {"agree": 3, "disagree": 0}, "on_each_pair's_order": {"agree": 3, "disagree": 0}, "mean_difference": 0.18, "mean_absolute_difference_as_percent_of_the_mean_size": 1.7, "mean_absolute_difference_in_changes_between_members_as_percent_of_their_mean_size": 26.2}, "B2GP-PLYP-D3(BJ) against ωB97M-V": {"on_each_member's_sign": {"agree": 3, "disagree": 0}, "on_each_pair's_order": {"agree": 3, "disagree": 0}, "mean_difference": -0.07, "mean_absolute_difference_as_percent_of_the_mean_size": 0.7, "mean_absolute_difference_in_changes_between_members_as_percent_of_their_mean_size": 2.4}, "CCSD(T) against ωB97M-V": {"on_each_member's_sign": {"agree": 3, "disagree": 0}, "on_each_pair's_order": {"agree": 3, "disagree": 0}, "mean_difference": 0.0267, "mean_absolute_difference_as_percent_of_the_mean_size": 0.3, "mean_absolute_difference_in_changes_between_members_as_percent_of_their_mean_size": 1.2}}}, {"quantity": "the threshold at 0 K of dissociative attachment, with the electron on what remains, in eV", "methods_and_checks": ["A threshold is the least energy that an electron has to bring for the parts at rest, with no barrier or resonance calculated, and a negative one means that the step gives out energy. Single points in PySCF, in a triple-zeta basis with diffuse functions (quadruple zeta for CCSD(T)), on ωB97X-D3(BJ) structures, with a shared spin–orbit shift and, unless the value is vertical, zero-point energy. A member may never have been made. Each ion has the lowest form that any start reached. Other isomers weren't searched for, and may lie lower. Thresholds of attachment aren't checked against measurements."], "members": [{"member": "e⁻ + SbH → Sb⁻ + H", "ωB97M-V": 1.45, "PBE0-D3(BJ)": 1.41, "r²SCAN-D4": 1.45, "B2GP-PLYP-D3(BJ)": 1.44, "CCSD(T)": 1.43}, {"member": "e⁻ + SbHMe → SbMe⁻ + H", "ωB97M-V": 1.63, "PBE0-D3(BJ)": 1.59, "r²SCAN-D4": 1.64, "B2GP-PLYP-D3(BJ)": 1.6, "CCSD(T)": 1.58}, {"member": "e⁻ + SbHMe2 → SbMe2⁻ + H", "ωB97M-V": 1.95, "PBE0-D3(BJ)": 1.93, "r²SCAN-D4": 1.97, "B2GP-PLYP-D3(BJ)": 1.92, "CCSD(T)": 1.9}], "agreement": {"margin": 0.05, "all methods": {"on_each_member's_sign": {"agree": 3, "disagree": 0}, "on_each_pair's_order": {"agree": 3, "disagree": 0}}, "PBE0-D3(BJ) against ωB97M-V": {"on_each_member's_sign": {"agree": 3, "disagree": 0}, "on_each_pair's_order": {"agree": 3, "disagree": 0}, "mean_difference": -0.0333, "mean_absolute_difference_as_percent_of_the_mean_size": 2.0, "mean_absolute_difference_in_changes_between_members_as_percent_of_their_mean_size": 4.0}, "r²SCAN-D4 against ωB97M-V": {"on_each_member's_sign": {"agree": 3, "disagree": 0}, "on_each_pair's_order": {"agree": 3, "disagree": 0}, "mean_difference": 0.01, "mean_absolute_difference_as_percent_of_the_mean_size": 0.6, "mean_absolute_difference_in_changes_between_members_as_percent_of_their_mean_size": 4.0}, "B2GP-PLYP-D3(BJ) against ωB97M-V": {"on_each_member's_sign": {"agree": 3, "disagree": 0}, "on_each_pair's_order": {"agree": 3, "disagree": 0}, "mean_difference": -0.0233, "mean_absolute_difference_as_percent_of_the_mean_size": 1.4, "mean_absolute_difference_in_changes_between_members_as_percent_of_their_mean_size": 4.0}, "CCSD(T) against ωB97M-V": {"on_each_member's_sign": {"agree": 3, "disagree": 0}, "on_each_pair's_order": {"agree": 3, "disagree": 0}, "mean_difference": -0.04, "mean_absolute_difference_as_percent_of_the_mean_size": 2.4, "mean_absolute_difference_in_changes_between_members_as_percent_of_their_mean_size": 6.0}}}]}